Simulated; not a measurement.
{"formula": "FeAl2", "space_group": "I4/mmm", "property": "surface energy and work function", "of": {"face": "(1 1 0)", "termination": "FeAl2, with FeAl2 at 2.12 Å beneath it as cut"}, "method": {"name": "r²SCAN on a slab", "program": "dft", "known_error": "In our r²SCAN tests on four faces of Fe and Ni, work functions were 0.25 to 1.0 eV too low, and Fe's mean surface energy matched measurement; other magnets' are untested."}, "notes": ["Those differ slightly, which adds to the error of any difference between the runs, and can by itself fail a check.", "The slab was started in the crystal's magnetic order, and no other was tried at the face.", "The surface stress is rough: in our test on one face of a metal, it went from 0.8 to 1.9 N/m with the mesh and the thickness.", "The moments are sizes, for each element's outermost atoms, however deep those lie. Each is within a sphere whose radius is about 0.4 of its atom's shortest bond, so a change in that bond at the face changes the value by that alone.", "The cut breaks 33.5 Al–Al (2.67 to 3.00 Å) and 22.3 Fe–Al (2.48 Å) bonds per nm², for the two new faces together.", "The slab is bare and stoichiometric. A learned potential (PET-OMat) chose its cut and starting positions, from which r²SCAN relaxed it. A reconstruction may have been missed, and no other thickness was tried.", "The remaining notes are on the crystal's structure and ground state.", "r²SCAN can give a metal moments that are too large, or that the real one lacks, and can choose the wrong order."], "caution": "The crystal's structure or ground state is in some doubt; see the notes after the results.", "values": {"surface_energy_J_per_m2": 1.78, "work_function_eV": 4.58, "tensile_surface_stress_averaged_over_directions_N_per_m": 1.4, "outer_atoms_move_out_from_slab_middle_A": {"Fe": 0.03, "Al": 0.07}, "moment_within_spheres_of_topmost_atoms_μB": {"Fe": 2.22}, "their_moment_within_spheres_in_the_crystal_μB": {"Fe": 0.91}}, "structure": {"cell": {"a": 2.998, "c": 8.444}, "sites": [["Fe", "2a", 0, 0, 0], ["Al", "4e", 0, 0, 0.3462]], "relaxed_in": "r²SCAN", "starting_structure": "a calculated one, made by putting other elements into a structure from the Materials Project or the Crystallography Open Database and relaxing it with the learned potential PET-OMat", "slab": {"atoms": 18, "thickness_A": 12.7, "surface_cell": {"a": 4.24, "b": 4.72, "gamma": 116.7}}}, "ground_state": {"method": "r²SCAN", "program": "dft", "energy_above_hull_meV_per_atom": 0, "magnetic_order": "antiferromagnetic"}, "notes_on_the_results": {"notes": ["The remaining notes are on the crystal's structure and ground state.", "Learned potentials relaxed some other structures of this formula and put them higher, and DFT didn't calculate them, so one may still be lower."]}, "run_times": {"this_property": ["The learned potential PET-OMat, first guess at the structure, which DFT may not use (6 atoms): 8 s on 4 vCPUs (AMD EPYC).", "The learned potential PET-OMat, screening and relaxations of candidate slabs, 3 runs (at most 96 atoms): from 24 s (1 face) to 1.7 min (12 faces) on 16 vCPUs (AMD EPYC), summing to 2.8 min.", "r²SCAN relaxation in a fixed cell (18 atoms, 81 k-points, spin-polarised, cell with vacuum, 4 steps): 16 s on 16 vCPUs (AMD EPYC).", "r²SCAN single point, 2 runs (spin-polarised): 40 s (18 atoms, 169 k-points, cell with vacuum) and 43 s (6 atoms, 2,704 k-points) on 4 vCPUs (Intel Xeon).", "r²SCAN relaxation in a fixed cell, 2 runs (spin-polarised, cell with vacuum): 30 s (18 atoms, 81 k-points, 5 steps) and 1.9 min (24 atoms, 56 k-points, 9 steps) on 16 vCPUs.", "r²SCAN single point, 3 runs (spin-polarised): from 9 s (6 atoms, 2,704 k-points) to 52 s (18 atoms, 169 k-points, cell with vacuum) on 16 vCPUs (AMD EPYC), summing to 85 s.", "r²SCAN single point (24 atoms, 120 k-points, spin-polarised, cell with vacuum): 3.8 min on 16 vCPUs (AMD EPYC).", "r²SCAN single point with band energies (24 atoms, 120 k-points, bands at 38 k-points, spin-polarised, cell with vacuum): 83 s on 16 vCPUs (AMD EPYC).", "Together these used 3.3 vCPU-hours.", "These runs were for 3 cuts of its faces together."]}}